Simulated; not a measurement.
{"formula": "V11Ir", "space_group": "Immm", "property": "electric field gradients and quadrupole couplings", "method": {"name": "r²SCAN", "program": "dft", "known_error": "In our tests on 74 crystals, 83 quadrupole couplings of various elements lay typically 10% from the measured ones, and within 25% four times in five, though small ones can be far off."}, "notes": ["Spin–orbit coupling is left out, which can move the gradients at and beside Ir. In our tests it moved some heavy elements' by next to nothing, and Bi's in Bi₂Se₃ by over half."], "caution": "Some of these results are doubtful; see the notes after them.", "structure": {"cell": {"a": 4.243, "b": 5.963, "c": 12.542}, "sites": [["V", "2a", 0, 0, 0], ["V", "4h", 0, 0.2542, 0.5], ["V", "4i", 0, 0, 0.3315], ["V", "4j", 0.5, 0, 0.1653], ["V", "8l", 0, 0.2477, 0.1682], ["Ir", "2d", 0.5, 0, 0.5]], "relaxed_in": "r²SCAN", "starting_structure": "a guess, made by putting other elements into another crystal's structure, and relaxing or resizing it with learned potentials"}, "values": {"sites": null}, "ground_state": {"method": "r²SCAN", "program": "dft", "energy_above_hull_meV_per_atom": 0, "magnetic_order": "none"}, "notes_on_the_results": {"notes": ["The gradients are for atoms at rest. Vzz is the tensor's principal value of largest size, in 10²¹ V/m², and η its asymmetry. C_Q is the size of eQVzz/h, for ¹⁹¹Ir, which has spin 3/2 and Q = +816 mb (Stone, IAEA, INDC(NDS)-0833, 2021). A site's number counts its element's sites in the structure's order. None is given as a value, since a gradient at Ir didn't settle.", "The gradient at Ir didn't settle, since its Vzz of about +1.31 changes by 0.62 on a coarser mesh of k-points.", "Vzz at other sites: V1 +3.18, V2 −0.71, V3 −1.64, V4 +0.27, V5 −0.66. Vzz at V4 is unsure, since it changes much with the k-points.", "At another element's site that isn't called unsure, a coarser mesh of k-points may change the gradient by up to a quarter, or by 0.04 × 10²¹ V/m² where it is small."]}, "run_times": {"this_property": ["r²SCAN single point with electric field gradients (12 atoms, 1,125 k-points, 800 eV cutoff): 44 s on 16 vCPUs (AMD EPYC).", "r²SCAN single point with electric field gradients (12 atoms, 540 k-points, 800 eV cutoff): 86 s on 4 vCPUs (AMD EPYC).", "Together these used 17 vCPU-minutes."]}}